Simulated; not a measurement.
{"formula": "Ba5Al5Bi", "space_group": "P-6m2", "property": "optical response and colour of a metal", "method": {"name": "r²SCAN", "program": "dft", "known_error": "In our tests on 21 metals, its reflectance near 633 nm missed the measured one by 4 percentage points in the median, but by 19 to 28 in copper, TiN and AuAl₂, and in an earlier test by 38 in VN."}, "notes": ["The spectrum is that of independent particles, without local fields or spin–orbit coupling. The free electrons' damping isn't calculated, but taken as 0.1 eV. The transitions between bands are smeared by 0.1 eV, and their lifetimes, which would smooth peaks and dips, are left out.", "A reflectance is a flat surface's at normal incidence, and the colour is that of its mirror reflection in daylight. They and ε are means over polarisations. The film is free-standing and has that mean ε, and the sunlight is AM1.5G. The sphere is far smaller than the wavelength, and a value for a range is a mean over photon energy. The dip is the lowest clear local minimum from 390 to 750 nm, and its place is only rough."], "caution": "Some of these results are doubtful; see the notes after them.", "values": {"unscreened_plasma_energy_of_free_electrons_eV": null, "polarisation_of_plasmon_and_onset": "none, as they are those of the mean ε", "lowest_plasmon_eV": null, "interband_onset_eV": null, "reflectance_percent": {"450 nm": 49, "550 nm": 46, "633 nm": 49, "650 nm": 49}, "permittivity_at_633_nm": {"ε1": 2.4, "ε2": 17}, "dip_in_reflectance": {"wavelength_nm": 540, "reflectance_percent": 46}, "interband_ε2": {"0.5 eV": 23, "0.75 eV": 14, "1 eV": 26, "1.25 eV": 27, "1.5 eV": 29, "2 eV": 17, "3 eV": 14, "5 eV": 3.9}, "colour_CIELAB": {"L*": 74, "a*": 2, "b*": -2, "C*": 3}, "sunlight_absorbed_by_an_opaque_piece_percent": 49, "daylight_through_a_10_nm_film_percent": 28, "width_of_hyperbolic_range_eV": 0.0, "absorption_of_a_small_sphere_in_water_um2_per_um3": {"400 to 700 nm": 15, "700 to 1350 nm": 4.4}, "mean_interband_ε2_from_800_to_2500_nm": 23}, "structure": {"cell": {"a": 6.074, "c": 11.286}, "sites": [["Ba", "1a", 0, 0, 0], ["Ba", "2h", "1/3", "2/3", 0.3259], ["Ba", "2i", "2/3", "1/3", 0.2174], ["Al", "2g", 0, 0, 0.3236], ["Al", "3k", 0.8225, 0.1775, 0.5], ["Bi", "1c", "1/3", "2/3", 0]], "relaxed_in": "r²SCAN", "starting_structure": "a calculated one, made by putting other elements into a structure from the Materials Project or the Crystallography Open Database and relaxing it with the learned potential PET-OMat"}, "ground_state": {"method": "r²SCAN", "program": "dft", "energy_above_hull_meV_per_atom": 0, "magnetic_order": "none"}, "notes_on_the_results": {"notes": ["In this method it is a semimetal, whose few free carriers depend on how the Fermi level is smeared. Their plasma energy comes out about 1.0 eV (1.1 across c and 0.9 along c), which is too rough to count as a value, and the plasmon gets none either.", "Up to 8 eV, the mean ε₂ of the transitions between bands has a local peak of 29 at 1.4 eV. It is already over 1 at 0.3 eV, the lowest energy that is looked at, so no onset is given.", "At 633 nm, depending on the polarisation, it reflects 50% across c and 46% along c, a contrast of 4 points.", "The absorption of a small sphere of it in water has no strong, clear peak between 0.5 and 5 eV, but rises to 136 μm² per μm³ by 5 eV. The sphere's plasmon needs ε₁ near −3.5 and a small ε₂.", "From 2.85 eV to 3.27 eV, ε₁ is negative for one polarisation and positive for another. But to count as hyperbolic it has to be larger in size than ε₂ in both, and no such range is 0.05 eV wide. Within that stretch it comes nearest at 3.16 eV, where ε is −2.2 + 14i across c and 0.64 + 13i along c.", "The remaining notes are on the crystal's structure and ground state.", "The ground state's bands, in r²SCAN, touch or overlap only slightly, and that functional can close a real gap."]}, "run_times": {"this_property": ["r²SCAN single point with independent-particle optics (11 atoms, 196 k-points, 164 bands, k·p interpolation between the k-points): 2.1 min on 4 vCPUs (AMD EPYC)."]}}